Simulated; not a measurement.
{"formula": "CaMg2Ni9", "space_group": "R-3m", "property": "orbital make-up of the electronic states", "method": {"name": "r²SCAN, with Löwdin's projections of the states", "program": "our DFT code", "known_error": "In our tests on 61 crystals, our DFT code and VASP agreed within 0.05 eV on a centre and 1 point on a share nine times in ten, but another choice of orbitals often changes a share by 10 to 60% of itself, and typically moves a centre by 0.1 eV, or by 0.3 for an early metal's d and 0.7 for a metal's p."}, "notes": ["Our DFT code projects the states on free atoms' orbitals, made orthogonal by Löwdin's method, and our own script averages over energy, so counts and shares are approximate.", "A shell's centre is the mean energy of the middle 80% of its filled states, over all its element's atoms, and its marks are the means around their 10% and 90% points. Its count includes its share of the bonds, so a formally empty shell has one too.", "Energies are from the Fermi level, and states are counted down to −12 eV. A shell may have gaps between its marks, so its centre is a mean and needn't be a level. Weight in a distant band can pull a mark far out, and the centre too.", "Densities of states are of both spins, and are converged to about 5%, except beside narrow peaks and in dips. Those at the Fermi level are averaged over about 0.1 eV, so beside a steep edge they take in its tail.", "The rest of the states lies in shells that aren't named, such as most elements' outer s, or in no orbital, as between the atoms. Most metals' empty p shells aren't projected on, so their neighbours' counts and shares take in part of that weight.", "The empty d shell of Ca is projected on for the shares, and not for the counts.", "The d shell of Ca is wide enough to take in part of the neighbours' states, so its weight at the Fermi level can be too high.", "The remaining notes are on the crystal's structure and ground state.", "r²SCAN can give a metal moments that are too large, or that the real one lacks, and can choose the wrong order."], "values": {"filled_shells": {"Ni 3d": {"electrons_per_atom": 8.9, "centre_eV": -1.92, "lower_mark_eV": -3.5, "upper_mark_eV": -0.5}}, "states_at_the_fermi_level_per_eV_per_atom": 0.75, "mean_states_per_eV_per_atom_in_ranges_from_the_fermi_level": {"−1.5 to 0 eV": 1.9, "−0.3 to 0 eV": 0.99, "0 to 0.3 eV": 0.66, "0 to 1.5 eV": 0.51}, "shares_at_the_fermi_level_percent": {"Ni 3d": 82, "Ca 3d": 2, "the rest": 16}, "states_at_the_fermi_level_per_eV_per_atom_of_its_element": {"Ca 3d": 0.19, "Ni 3d": 0.81}}, "structure": {"cell": {"a": 4.82, "c": 23.339}, "sites": [["Ca", "3a", 0, 0, 0], ["Mg", "6c", 0, 0, 0.1434], ["Ni", "3b", 0, 0, 0.5], ["Ni", "6c", 0, 0, 0.3336], ["Ni", "18h", 0.1654, 0.8346, 0.2491]], "relaxed_in": "r²SCAN", "starting_structure": "a calculated one from the Materials Project"}, "ground_state": {"method": "r²SCAN", "program": "our DFT code", "energy_above_hull_meV_per_atom": 0, "magnetic_order": "ferromagnetic"}, "notes_on_the_results": {"notes": ["Within 1.5 eV of the Fermi level the density of states, per eV and atom and averaged over about 0.1 eV, is highest (2.52) at −1.15 eV. Within 1.5 eV of the Fermi level it is lowest (0.35) at +1.30 eV."]}, "run_times": {"this_property": ["Our DFT code, r²SCAN single point with density of states, 2 runs (12 atoms, 9×9×9 k-mesh, 16×16×16 k-mesh for the density of states, spin-polarised): 76 to 82 s each on 16 vCPUs (AMD EPYC).", "Of these, the runs added for the analysis of the shells (methods run: r²SCAN) used 20 vCPU-minutes.", "Of these, the runs added for the analysis of the Fermi level (methods run: r²SCAN) used 22 vCPU-minutes.", "A calculation may also rest on runs that weren't added for it."]}}